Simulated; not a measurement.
{"material": "amorphous SiO₂/largely crystalline HfO₂ with an oxide layer of Be, at 10.9×10¹⁴ cations/cm²", "family": "thinner and thicker dipole layers between amorphous silica and largely crystalline hafnia", "design": {"dopant": "Be", "codopant": null, "share": 50, "cations": 12}, "added_cations_1e14_per_cm2": {"Be": 10.88}, "method": "Learned potentials made this structure. NEP89 quenched the two films, and PET-MAD relaxed them, and then, with every mass set to 25 u, melted the middle of the stack at 5000 K, held it at 3200 K for 4.5 ps, cooled it to 1400 K in 9 ps and then to 100 K, and relaxed it. r²SCAN at 500 eV (PAW, Γ point, dipole correction) then relaxed it for up to 12 steps, towards 0.12 eV/Å. Atoms tagged 0 stayed where the potentials put them, and those tagged 2 moved as one body. The undoped stacks' and crystalline oxides' values were calculated beforehand in the DFT code, with the same PAW files. A threshold shift is the vacuum step of a blank, which is the same stack with a layer of HfO₂, less this stack's. The blank's layer has as many cations as this one. What HSE06 adds to the blank is taken from a blank with eight. No cell was tested for whether bonds still join the silica to the hafnia.", "check_against_measurements": "At this dose the method failed its check. With La, Al and Y, mean shifts from the blank were 0.37 V off, where predicting no shift gives 0.29, though the three came out in the measured order. From the stack with no layer, which wasn't the check's zero, they were 0.20 V off. The measured values were interpolated or scaled from other doses, and the other elements and quantities are unchecked at this one. No measured shift was compared for Be.", "limits": "There is no silicon channel, gate metal or fixed charge, and the layer was put at the interface by hand. The potentials have no explicit long-range electrostatics. PET-MAD's energies favour large dipoles more than r²SCAN's do, so it probably exaggerates differences between layers. The slab's free faces can set its gap. The melt's height is fixed by an assumed volume for each oxide, which the added thickness mostly repeats.", "note": "This is one small glass. Its step scatters from glass to glass by 0.6 to 1.2 V, depending on the layer, so only the mean of many is a prediction. A state's shares are as the DFT code divides it among the atoms, and another division would give other shares.", "zero_of_the_shifts": "The blank only adds HfO₂ to HfO₂, which should shift nothing, yet its vacuum step lies 0.41 ± 0.05 V from that of the stack with no layer, for an unknown cause. So the zero of these shifts is unsure by about that much, and those from the blank were mostly more negative than the measured ones. This layer's mean shift is negative from the blank and positive from the stack with no layer, so the calculation doesn't show which way it moves a threshold.", "threshold_shift_of_all_cells_V": {"mean": -0.054, "standard_error": 0.084, "cells": 128, "mean_from_the_stack_with_no_layer": 0.356}, "r2SCAN": {"vacuum_step_hafnia_less_silica_eV": -3.11, "slab_gap_eV": 3.521, "highest_filled_state_shares": {"O": 0.96, "Si": 0.03, "Hf": 0.0, "Be": 0.01}, "lowest_empty_state_shares": {"O": 0.4, "Si": 0.0, "Hf": 0.6, "Be": 0.0}, "threshold_shift_V": 1.3, "largest_force_left_eV_per_angstrom": 0.066, "dopants": {"Be": {"effective_coordination_number": 3.49, "oxygen_bond_angstrom": 1.606, "share_of_its_oxygens_on_Si": 0.31, "share_of_its_oxygens_on_Hf": 0.69}}, "Si_O_Si_bridges": 41, "oxygens_on_one_Si": 14, "O_O_bonds": 0}, "structure_from_the_learned_potentials": {"cell_angstrom": [10.5, 10.5, 28.0], "elements": "O Si Si Si O O O Si O O O Si Si O Si O Si Si Si O Si O O Si O O O Si Si O O O O O Si O O Si O O Si O O O O Si O O Si O O O O Si O Si O O O Si Si O O Si O O O O O O O O Hf O O Hf O O O O Hf O O Hf Hf O Hf O O O Hf O Hf O O O O O Hf O Hf O O O Hf O O Hf O O Hf Hf O O Hf O O O O Hf Hf O O O O Hf O Hf O O Hf O O O Hf O O O Hf O Hf O O Hf Be O O Be Be O O O Be Be Be O O O O O Be Be Be O Be O Be Be", "tags": "111000111110010001101110010110011100010110000011001010110000011100100001212122111212211222111112212121112212111121222211221111222212112222221121111111111111111111111111", "positions_angstrom": [[7.59, 2.632, 12.975], [4.604, 3.93, 11.418], [6.361, 7.436, 9.165], [1.159, 3.825, 5.973], [6.919, 7.622, 5.988], [6.469, 1.469, 6.21], [10.311, 4.41, 10.009], [10.385, 5.09, 11.495], [1.295, 10.37, 10.732], [7.539, 2.415, 10.363], [3.257, 1.42, 15.406], [8.874, 3.632, 6.298], [10.361, 4.846, 8.473], [6.896, 9.734, 13.668], [3.841, 4.795, 5.776], [1.033, 4.197, 7.559], [7.846, 0.888, 6.887], [8.208, 1.006, 9.997], [6.704, 2.889, 11.657], [4.77, 3.497, 5.377], [7.708, 6.692, 11.729], [9.798, 1.05, 9.87], [3.574, 4.889, 15.551], [8.081, 8.376, 6.872], [1.217, 0.791, 8.209], [8.892, 5.621, 11.93], [1.856, 8.238, 7.39], [2.213, 10.024, 12.009], [0.443, 0.031, 9.388], [8.982, 2.022, 6.591], [10.392, 9.069, 8.842], [6.197, 4.427, 11.403], [5.399, 8.463, 9.952], [6.507, 6.633, 12.828], [2.26, 1.358, 7.107], [3.602, 4.779, 7.376], [3.718, 9.927, 8.6], [8.121, 9.629, 12.589], [2.317, 4.683, 5.184], [0.937, 6.354, 11.692], [6.553, 6.279, 14.38], [7.567, 8.204, 8.432], [1.594, 2.268, 5.958], [10.159, 4.002, 5.346], [4.715, 6.122, 5.455], [6.066, 3.047, 6.261], [2.805, 7.864, 10.08], [5.126, 2.367, 11.744], [0.318, 7.854, 7.866], [0.245, 6.421, 8.639], [0.274, 3.914, 12.466], [8.157, 9.908, 6.331], [1.681, 3.182, 14.444], [4.162, 3.597, 8.318], [9.742, 6.743, 17.314], [3.89, 9.053, 10.013], [7.372, 3.883, 5.736], [3.384, 2.216, 7.919], [7.768, 0.681, 8.473], [3.17, 9.232, 7.224], [5.41, 7.195, 6.465], [4.0, 3.974, 9.887], [7.109, 6.541, 10.251], [1.956, 1.548, 14.528], [5.585, 6.609, 7.98], [2.811, 0.039, 6.33], [3.758, 4.662, 12.539], [9.612, 7.793, 6.745], [8.996, 4.578, 7.621], [4.389, 8.449, 6.533], [5.712, 3.369, 7.832], [3.718, 9.968, 11.37], [4.247, 10.416, 22.387], [2.084, 3.269, 17.155], [5.72, 10.418, 21.002], [3.372, 10.391, 18.63], [2.955, 8.674, 22.759], [8.24, 6.916, 20.808], [10.197, 3.694, 17.93], [9.52, 8.87, 18.674], [0.701, 1.743, 17.47], [8.243, 3.417, 20.809], [5.359, 6.757, 15.339], [4.247, 3.417, 22.39], [6.832, 5.17, 21.294], [9.474, 9.918, 13.542], [6.602, 0.039, 15.429], [5.715, 6.918, 21.0], [0.148, 1.666, 22.81], [0.148, 8.668, 22.813], [9.759, 5.919, 15.44], [9.399, 1.3, 18.208], [8.334, 3.318, 18.561], [6.946, 1.666, 18.971], [1.824, 5.176, 19.015], [2.994, 10.418, 20.802], [5.395, 8.666, 22.815], [4.444, 8.583, 18.418], [9.499, 3.417, 22.39], [1.866, 8.578, 19.176], [1.581, 5.171, 21.288], [1.785, 1.768, 19.168], [6.393, 4.639, 14.678], [4.847, 3.046, 17.291], [1.585, 1.669, 21.287], [0.463, 6.92, 20.997], [7.994, 6.656, 15.008], [6.835, 1.667, 21.295], [4.902, 0.52, 17.178], [1.693, 10.381, 17.429], [7.631, 3.007, 14.885], [8.188, 6.973, 18.648], [5.719, 3.418, 21.003], [7.643, 5.115, 19.206], [1.584, 8.67, 21.286], [0.468, 10.419, 20.997], [0.146, 5.168, 22.813], [5.393, 5.168, 22.816], [0.027, 7.275, 14.203], [3.357, 3.421, 18.729], [9.497, 6.918, 22.39], [8.245, 10.411, 20.81], [6.982, 8.615, 19.27], [5.902, 1.865, 15.214], [9.504, 3.989, 14.813], [8.115, 10.308, 18.658], [2.992, 3.42, 20.806], [9.502, 10.415, 22.389], [8.206, 5.17, 22.764], [8.208, 1.67, 22.765], [0.602, 8.582, 17.421], [2.952, 5.173, 22.759], [6.502, 6.837, 17.603], [1.132, 5.217, 16.156], [6.833, 8.668, 21.293], [2.988, 6.927, 20.804], [0.467, 3.42, 20.998], [2.956, 1.67, 22.759], [4.244, 6.919, 22.388], [5.396, 1.667, 22.816], [3.149, 6.965, 18.679], [7.048, 9.514, 17.095], [8.206, 8.667, 22.766], [5.474, 5.106, 16.625], [1.831, 7.502, 11.148], [4.285, 1.644, 19.259], [10.138, 9.331, 15.815], [6.005, 8.357, 17.945], [5.443, 1.713, 18.196], [4.33, 5.316, 18.364], [2.006, 0.632, 13.189], [7.385, 3.844, 16.895], [0.272, 3.63, 13.886], [10.044, 8.711, 14.385], [3.394, 5.297, 13.86], [8.346, 1.028, 15.43], [8.377, 8.151, 12.0], [7.861, 0.04, 11.271], [0.53, 1.21, 15.366], [1.766, 8.511, 12.453], [1.324, 7.117, 13.24], [0.982, 4.616, 17.697], [9.735, 0.254, 15.036], [2.4, 6.433, 14.118], [2.368, 6.23, 15.665], [2.217, 7.336, 16.908], [2.226, 4.018, 15.726], [4.558, 1.805, 16.131]]}, "structure_after_r2SCAN": {"cell_angstrom": [10.5, 10.5, 28.0], "elements": "O Si Si Si O O O Si O O O Si Si O Si O Si Si Si O Si O O Si O O O Si Si O O O O O Si O O Si O O Si O O O O Si O O Si O O O O Si O Si O O O Si Si O O Si O O O O O O O O Hf O O Hf O O O O Hf O O Hf Hf O Hf O O O Hf O Hf O O O O O Hf O Hf O O O Hf O O Hf O O Hf Hf O O Hf O O O O Hf Hf O O O O Hf O Hf O O Hf O O O Hf O O O Hf O Hf O O Hf Be O O Be Be O O O Be Be Be O O O O O Be Be Be O Be O Be Be", "tags": "111000111110010001101110010110011100010110000011001010110000011100100001212122111212211222111112212121112212111121222211221111222212112222221121111111111111111111111111", "positions_angstrom": [[7.563, 2.335, 12.895], [4.624, 3.786, 11.381], [6.386, 7.392, 9.146], [1.159, 3.825, 5.973], [6.919, 7.622, 5.988], [6.469, 1.469, 6.21], [10.323, 4.314, 9.975], [10.396, 4.976, 11.449], [1.336, 10.244, 10.693], [7.613, 2.375, 10.326], [3.149, 1.088, 15.42], [8.874, 3.632, 6.298], [10.361, 4.846, 8.473], [6.861, 9.476, 13.526], [3.841, 4.795, 5.776], [1.033, 4.197, 7.559], [7.846, 0.888, 6.887], [8.25, 0.951, 9.974], [6.708, 2.731, 11.591], [4.77, 3.497, 5.377], [7.695, 6.527, 11.637], [9.839, 1.006, 9.919], [3.516, 4.557, 15.46], [8.081, 8.376, 6.872], [1.217, 0.791, 8.209], [8.899, 5.487, 11.889], [1.856, 8.238, 7.39], [2.236, 9.817, 11.941], [0.469, 0.005, 9.378], [8.982, 2.022, 6.591], [10.392, 9.069, 8.842], [6.216, 4.281, 11.445], [5.449, 8.421, 9.958], [6.516, 6.471, 12.76], [2.26, 1.358, 7.107], [3.602, 4.779, 7.376], [3.718, 9.927, 8.6], [8.102, 9.45, 12.461], [2.317, 4.683, 5.184], [0.982, 6.2, 11.601], [6.521, 5.96, 14.263], [7.567, 8.204, 8.432], [1.594, 2.268, 5.958], [10.159, 4.002, 5.346], [4.715, 6.122, 5.455], [6.066, 3.047, 6.261], [2.865, 7.77, 10.007], [5.138, 2.204, 11.598], [0.318, 7.854, 7.866], [0.245, 6.421, 8.639], [0.283, 3.838, 12.462], [8.157, 9.908, 6.331], [1.632, 2.847, 14.342], [4.162, 3.597, 8.318], [9.704, 6.348, 17.129], [3.932, 8.982, 9.964], [7.372, 3.883, 5.736], [3.384, 2.216, 7.919], [7.768, 0.681, 8.473], [3.17, 9.232, 7.224], [5.41, 7.195, 6.465], [4.007, 3.961, 9.885], [7.092, 6.383, 10.165], [1.897, 1.234, 14.479], [5.585, 6.609, 7.98], [2.811, 0.039, 6.33], [3.781, 4.433, 12.544], [9.612, 7.793, 6.745], [8.996, 4.578, 7.621], [4.389, 8.449, 6.533], [5.712, 3.369, 7.832], [3.752, 9.832, 11.362], [4.244, 9.976, 22.211], [2.019, 2.922, 17.03], [5.717, 9.977, 20.826], [3.365, 9.994, 18.445], [2.952, 8.233, 22.583], [8.237, 6.475, 20.632], [10.154, 3.294, 17.791], [9.492, 8.442, 18.534], [0.666, 1.355, 17.348], [8.24, 2.976, 20.633], [5.287, 6.39, 15.197], [4.245, 2.976, 22.214], [6.829, 4.729, 21.118], [9.438, 9.684, 13.456], [6.512, -0.309, 15.302], [5.712, 6.477, 20.824], [0.146, 1.226, 22.634], [0.145, 8.227, 22.636], [9.74, 5.592, 15.227], [9.394, 0.89, 18.123], [8.3, 2.894, 18.405], [6.915, 1.233, 18.797], [1.782, 4.777, 18.86], [2.991, 9.977, 20.625], [5.392, 8.225, 22.639], [4.423, 8.174, 18.248], [9.497, 2.976, 22.214], [1.827, 8.146, 19.021], [1.578, 4.731, 21.112], [1.801, 1.34, 19.004], [6.386, 4.316, 14.549], [4.811, 2.648, 17.147], [1.582, 1.228, 21.111], [0.461, 6.479, 20.821], [7.955, 6.317, 14.928], [6.832, 1.226, 21.119], [4.906, 0.123, 17.002], [1.662, 9.975, 17.292], [7.589, 2.652, 14.791], [8.161, 6.545, 18.46], [5.717, 2.977, 20.827], [7.613, 4.693, 19.053], [1.581, 8.229, 21.11], [0.466, 9.978, 20.82], [0.143, 4.728, 22.637], [5.39, 4.728, 22.64], [0.006, 7.022, 14.067], [3.335, 3.016, 18.562], [9.494, 6.477, 22.214], [8.243, 9.97, 20.633], [6.96, 8.187, 19.095], [5.825, 1.52, 15.052], [9.45, 3.624, 14.724], [8.096, 9.879, 18.464], [2.989, 2.979, 20.63], [9.499, 9.974, 22.213], [8.203, 4.729, 22.587], [8.206, 1.229, 22.588], [0.559, 8.201, 17.268], [2.949, 4.732, 22.583], [6.459, 6.417, 17.448], [1.078, 4.859, 16.004], [6.83, 8.227, 21.117], [2.985, 6.486, 20.628], [0.464, 2.979, 20.821], [2.953, 1.229, 22.582], [4.242, 6.478, 22.212], [5.393, 1.226, 22.64], [3.119, 6.561, 18.512], [7.015, 9.086, 16.921], [8.203, 8.226, 22.59], [5.449, 4.732, 16.489], [1.892, 7.34, 11.052], [4.278, 1.223, 19.1], [10.061, 9.021, 15.719], [5.982, 7.951, 17.78], [5.426, 1.3, 18.043], [4.305, 4.911, 18.243], [1.98, 0.364, 13.147], [7.307, 3.455, 16.783], [0.227, 3.317, 13.805], [9.996, 8.443, 14.264], [3.406, 5.081, 13.828], [8.264, 0.682, 15.395], [8.359, 7.997, 11.835], [7.864, -0.058, 11.209], [0.456, 0.888, 15.28], [1.809, 8.305, 12.381], [1.347, 6.899, 13.136], [0.944, 4.211, 17.535], [9.649, -0.056, 14.953], [2.39, 6.199, 14.044], [2.3, 5.896, 15.557], [2.173, 6.962, 16.769], [2.18, 3.68, 15.6], [4.523, 1.448, 15.996]]}, "run_times": ["melt and quench of 2 cells with the learned potential PET-MAD, 64 runs (168 atoms): 2,757 to 4,748 s each on 4 vCPUs (AMD EPYC, Intel Xeon).", "r²SCAN relaxation, 128 runs (168 atoms): 110 to 756 s each on 16 vCPUs (AMD EPYC, Intel Xeon).", "HSE06 single point, 4 runs (168 atoms): 396 to 638 s each on 16 vCPUs (AMD EPYC, Intel Xeon)."]}